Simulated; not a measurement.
{"formula": "SrFe2As2", "space_group": "I4/mmm", "property": "magnetic moments under pressure", "method": {"name": "r²SCAN, from cells of slightly less and more volume with the shape and atoms relaxed, at 0 K", "program": "dft", "known_error": "In our tests of r²SCAN on three strongly magnetic metals, the net moment's fall with pressure was within 12% of the measured one in two of them, but three times too small in YFe₂, and in 29 crystals whose d ln m/d ln V was 1 or more, another meta-GGA found no magnetic order in half, and typically differed by a factor of two in the rest."}, "notes": ["The remaining notes are on the crystal's structure and ground state.", "In square sheets of Fe in tetrahedra, r²SCAN gives moments that are too large, and often a gap. Real crystals with such sheets are mostly metals, with smaller moments or, as in FeSe and LiFeAs, no magnetic order.", "r²SCAN can give a metal moments that are too large, or that the real one lacks, and can choose the wrong order."], "caution": "The crystal's structure or ground state is in some doubt; see the notes after the results.", "values": {"log_moment_slope_with_log_volume": 0.5, "hydrostatic_bulk_modulus_GPa": 59.9}, "measured": ["Measured: bulk modulus 63.63 GPa (powder, 295 K, synchrotron X-ray diffraction in helium)."], "structure": {"cell": {"a": 3.973, "c": 12.663}, "sites": [["Sr", "2a", 0, 0, 0], ["Fe", "4d", 0, 0.5, 0.25], ["As", "4e", 0, 0, 0.3611]], "relaxed_in": "r²SCAN", "starting_structure": "a measured one from the Crystallography Open Database"}, "ground_state": {"method": "r²SCAN", "program": "dft", "energy_above_hull_meV_per_atom": 0, "magnetic_order": "antiferromagnetic"}, "notes_on_the_results": {"notes": ["With 2% less and more volume (steps of 0.02 in ln V), and the shape and atoms relaxed, in the same magnetic order, the pressure changes by +1.24 and −1.15 GPa, which is a bulk modulus of 59.9 GPa. Each 1% of volume changes a by 0.27% and c by 0.46%.", "The integral of the spin density's size, which is 1.28 μB per atom, changes by −1.03% when squeezed and by +0.97% when stretched, so d ln m/d ln V is 0.50.", "The remaining notes are on the crystal's structure and ground state.", "In its magnetic order, a distortion strains the crystal by up to 2.1%, which is averaged out in the structure that is given."]}, "run_times": {"this_property": ["r²SCAN relaxation in a fixed cell, 6 runs (10 atoms, 504 k-points, spin-polarised): from 13 s (2 steps) to 22 s (3 steps) on 16 vCPUs (AMD EPYC), summing to 1.8 min."]}}